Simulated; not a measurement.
{"formula": "Cs2PaO4", "space_group": "I4/mmm", "property": "relaxed structure and formation energy", "method": {"name": "r²SCAN", "program": "dft", "known_error": "On compounds of Pa to Cm in our tests, with or without rVV10, it missed over 50 measured formation enthalpies by 0.07 to 0.08 eV per atom and 147 volumes by 2.2% on average. Its competing phases and elements may have used any of our builds. Put on one zero, their energies agreed within 0.13 meV per atom in nine of ten, but about one magnetic run in fifty ended in another state."}, "notes": ["A learned potential took the relaxation's first steps, and DFT finished it. No distortion of lower symmetry was looked for, except any that an order of spins or orbitals brings, so the crystal may be unstable against one.", "The values with spin–orbit coupling rest on a further run, with no atom moved and the spins started along c. All the others leave it out. With Pa to Cm we haven't tested the coupling's effect on the formation energy against measurement, and it can differ much between functionals and between programs.", "The hull is built from a list of measured and predicted phases of these elements, in the same method. Most of those were relaxed by a learned potential and then loosely by DFT, which in a few left the potential's cell as it was.", "In our tests the cohesive energies of Th to Cm missed by up to 1 eV per atom.", "The states at the Fermi level are averaged over about 0.1 eV.", "A label such as O1 counts that element's sites, in the structure's order.", "The formation energy is relative to bcc Cs, tetragonal Pa and O₂ molecules.", "Our list of phases has no other structure of this formula, so none was compared.", "Few compounds of Pa have been made, so a missing competing phase is likelier than usual.", "Protactinium has no stable isotope, so this crystal is radioactive.", "Without a U, r²SCAN can turn an insulating oxide or halide with moments into a metal.", "r²SCAN can give a metal moments that are too large, or that the real one lacks, and can choose the wrong order."], "caution": "Some of these results are doubtful; see the notes after them.", "values": {"formation_energy_eV_per_atom": -2.662, "energy_above_hull_meV_per_atom": 24, "cohesive_energy_eV_per_atom": 5.39, "band_gap_eV": 0.0, "states_at_fermi_level_per_eV_per_atom": 0.24, "unenhanced_sommerfeld_coefficient_mJ_per_K2_per_mol_of_atoms": 0.57, "density_g_per_cm3": 6.23, "volume_Å3_per_atom": 21.37, "magnetic_order": "antiferromagnetic", "kind_of_order_is_decided_in_this_method": false, "net_moment_μB_per_formula_unit": 0.0, "formation_energy_with_spin_orbit_eV_per_atom": -2.706, "band_gap_with_spin_orbit_eV": 0.0, "states_at_fermi_level_with_spin_orbit_per_eV_per_atom": 0.51, "dimensions_of_bonding": 3, "is_polar": false, "nearest_neighbours_Å": {"Pa–O": 2.0, "Cs–O": 3.13}, "neighbours": {"Cs": "9 O (1 at 3.13, 4 at 3.18 and 4 at 3.22 Å)", "Pa": "6 O (2 at 2.00 and 4 at 2.24 Å) [PaO₆ octahedron, uneven bonds]", "O1": "2 Pa at 2.24 Å (180° apart) and 4 Cs at 3.22 Å", "O2": "1 Pa at 2.00 Å and 5 Cs (1 at 3.13 and 4 at 3.18 Å)"}, "shortest_distances_of_other_pairs_Å": {"Cs–Pa": 3.92}, "lowest_mixture_of_other_formulas": [{"formula": "CsPaO3", "space_group": "Fd-3m", "share_of_atoms": 0.714, "formation_energy_eV_per_atom": -3.303, "structure_is_from": "our own calculations"}, {"formula": "Cs2O2", "space_group": "Immm", "share_of_atoms": 0.286, "formation_energy_eV_per_atom": -1.144, "structure_is_from": "the Materials Project"}], "energy_above_that_mixture_meV_per_atom": 24}, "structure": {"cell": {"a": 4.481, "c": 14.897}, "sites": [["Cs", "4e", 0, 0, 0.3446], ["Pa", "2a", 0, 0, 0], ["O", "4c", 0, 0.5, 0], ["O", "4e", 0, 0, 0.1345]], "relaxed_in": "r²SCAN", "before_relaxation": {"source": "a calculated one from the Alexandria database", "space_group": "I4/mmm", "cell": {"a": 4.509, "c": 15.135}, "sites": [["Cs", "4e", 0, 0, 0.3455], ["Pa", "2a", 0, 0, 0], ["O", "4c", 0, 0.5, 0], ["O", "4e", 0, 0, 0.1331]]}}, "notes_on_the_results": {"notes": ["Through its 6 O, Pa shares corners with 4 Pa (Pa–O–Pa 180°). That count leaves out Cs.", "The relaxed crystal is itself among the listed phases, one built by analogy with a form of Cs₂UO₄.", "The magnetic order is undecided, since the lowest states are too close to rank with confidence.", "It has no gap, as the valence and conduction bands overlap, by at least 0.36 eV.", "With spin–orbit coupling it has no gap, as the valence and conduction bands overlap by at least 1.08 eV. Without it there is none, as they overlap by at least 0.36 eV. The two overlaps come from different k-points, so a change in them needn't all be the coupling's. Spin–orbit coupling's change in the states at the Fermi level is so large that it may come from a sharp peak in the density of states, and is then unreliable.", "The moments vanish in a run with spin–orbit coupling, so the magnetic order that is given may exist only without it."]}, "run_times": {"relaxation_and_ground_state": ["The learned potential PET-MAD, first guess at the structure, which DFT may not use (7 atoms): 26 s on 4 vCPUs (Intel Xeon).", "r²SCAN single point, 9 runs: from 5 s (7 atoms, 75 k-points, spin-polarised) to 24 s (14 atoms, 128 k-points, spin-polarised, light settings) on 4 vCPUs (Intel Xeon), summing to 2.0 min.", "r²SCAN single point, 5 runs (14 atoms, spin-polarised): from 5 s (128 k-points, light settings) to 12 s (144 k-points, light settings) on 16 vCPUs (AMD EPYC), summing to 41 s.", "r²SCAN relaxation (7 atoms, 243 k-points, spin-polarised, 6 steps): 9 s on 16 vCPUs (AMD EPYC).", "r²SCAN single point with band energies, 3 runs (14 atoms, 288 k-points, spin-polarised): from 15 s (bands at 102 k-points) to 61 s (bands at 256 k-points) on 16 vCPUs, summing to 96 s.", "r²SCAN single point with density of states (14 atoms, 98 k-points, 784-point k-mesh for the density of states, spin-polarised): 16 s on 16 vCPUs (AMD EPYC).", "r²SCAN+SOC single point with density of states, 2 runs (14 atoms, 98 k-points, 784-point k-mesh for the density of states): 33 to 43 s each on 16 vCPUs (AMD EPYC).", "r²SCAN+SOC single point with band energies (14 atoms, 98 k-points, bands at 10 k-points): 39 s on 16 vCPUs (Intel Xeon).", "r²SCAN+SOC single point with density of states (14 atoms, 98 k-points, 784-point k-mesh for the density of states): 9.5 min on 16 vCPUs (AMD EPYC).", "Together these used 3.9 vCPU-hours."]}}